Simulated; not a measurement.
{"formula": "LiCl", "space_group": "Fm-3m", "property": "the optical frequencies, with the atoms that move in each", "method": {"name": "lattice dynamics at Γ, starting from the crystal as relaxed in HSE06", "program": "our DFT code", "run_in": "HSE06", "as_run": ["Our DFT code calculated the vibrations at Γ by perturbation theory in HSE06, for the relaxed crystal."], "in_general": "The harmonic frequencies at the zone centre of the primitive cell are calculated in the ground state's own method and magnetic order, for a metal or an insulator. They leave out the longitudinal shift, anharmonicity and the rest of the zone, so they can't show that a crystal is stable. Against 15 or more crystals' measurements, r²SCAN's and HSE06's highest frequency was typically 2 or 3% off, more if soft. Our DFT code gives the force constants, or VASP the forces on displaced atoms, from which our own scripts take them. The scripts impose the crystal's symmetry and the acoustic sum rule, and find the modes."}, "notes": ["Our DFT code calculated the vibrations at Γ by perturbation theory in HSE06, for the relaxed crystal."], "structure": {"cell": {"a": 5.113}, "sites": [["Li", "4a", 0, 0, 0], ["Cl", "4b", 0.5, 0.5, 0.5]], "relaxed_in": "HSE06", "starting_structure": "a measured one from the Crystallography Open Database"}, "values": {"lowest_optical_vibration_at_Γ_in_cm⁻¹": 175, "highest_vibration_at_Γ_without_the_longitudinal_shift_in_cm⁻¹": 175}, "notes_on_the_results": {"notes": ["Optical vibrations at Γ in cm⁻¹: 175 (×3). Its kinetic energy is 84% Li and 16% Cl. In a polar crystal these are the transverse frequencies.", "Each element's frequency in cm⁻¹, if one of its atoms moved in every primitive cell, all in step, with the other atoms held, as a root mean square over sites and directions: Li 160 and Cl 71. That leaves out the forces between an atom and its own copies, the nearest 3.6 Å away, so an atom that moved alone could be far faster. The root mean square of all the frequencies at Γ, with the three acoustic ones as zero, is 124 cm⁻¹."]}, "run_times": {"this_calculation": ["Our DFT code, HSE06 DFPT Γ-point phonons with their ground state (2 atoms, 7×7×7 k-mesh): 11 s on 16 vCPUs (Intel Xeon)."]}}